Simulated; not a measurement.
{"formula": "LaOF", "space_group": "P4/nmm", "property": "point defect", "of": {"defect": "F vacancy"}, "method": {"name": "HSE06 supercell at one k-point, with the atoms held where r²SCAN left them after a search in PBEsol, and corrected for its size", "program": "VASP 6.6.1, with our DFT code for the band gap and the permittivities, and pydefect 0.10.1 for the correction", "known_error": "Seven anion vacancies' levels were 0.5 eV from measured ones on average."}, "notes": ["Charges from +1 to −3 were calculated, in a supercell of 48 atoms whose images lie 10.0 Å apart. There, at one mean-value k-point, away from Γ, VASP relaxed twelve defect structures with PBEsol, and then, with r²SCAN, the best at each charge that the defect held. A relaxation stops, often at its first step in the second functional, once it is predicted to gain under 4 meV more in the first or 8 meV in the second, and that gain is counted. One that runs out of steps may have up to 50 meV left. The size correction (after Kumagai and Oba) uses a static permittivity of 11.1 to 15.7 by axis.", "Each charge's spin was chosen in PBEsol, at a k-point that splits degenerate levels, so a higher one may be the true one.", "The remaining notes are on the crystal's structure and ground state.", "The gap in r²SCAN is typically 20 to 30% too narrow, by our tests."], "caution": "Some of these results are doubtful; see the notes after them.", "structure": {"origin_choice": 2, "cell": {"a": 4.076, "c": 5.827}, "sites": [["La", "2c", 0.25, 0.25, 0.2156], ["O", "2a", 0.75, 0.25, 0], ["F", "2b", 0.75, 0.25, 0.5]], "relaxed_in": "r²SCAN", "starting_structure": "a calculated one from the Materials Project"}, "values": {"host_band_gap_eV": 6.36, "stable_charges": [1, 0, -1], "further_charges_may_be_stable": true, "transition_levels": [{"charges": "+1/0", "above_valence_band_eV": 4.43, "below_conduction_band_eV": 1.94}, {"charges": "0/-1", "above_valence_band_eV": 5.35, "below_conduction_band_eV": 1.02}]}, "ground_state": {"method": "r²SCAN", "program": "our DFT code", "energy_above_hull_meV_per_atom": 0, "magnetic_order": "none"}, "notes_on_the_results": {"notes": ["VASP then ran HSE06 on five of the defect's structures and on the perfect cell, with the atoms held. Those are the states that were stable in r²SCAN or might become so, and the hybrid hasn't tested any other charge. The valence-band top is the perfect cell's highest level, moved by r²SCAN's step from its k-point to the true top, and the gap of 6.4 eV is HSE06's by our DFT code.", "The study in r²SCAN has these doubts. A charge more negative than −1 would be unusual for this defect, and isn't counted. With the Fermi level at the conduction-band bottom, O on F's site and a distant vacancy of O together cost 0.9 eV less, so there this vacancy may turn into such a pair. Whether a charge more negative than −1 is stable isn't known, since that turns on an energy that this method can't give. The hybrid ran only on its structures, so a level beside a charge of −2 isn't settled here either.", "As the Fermi level rises through the gap, the defect's charge seems to go from +1 to 0, then −1, then −2, then −3. (+1/0) lies 4.43 eV above the valence-band top and 1.94 eV below the conduction-band bottom. (0/−1) lies 5.35 eV above the valence-band top and 1.02 eV below the conduction-band bottom. (−1/−2) isn't settled, and came out 5.83 eV above the valence-band top and 0.54 eV below the conduction-band bottom. (−2/−3) isn't settled, and came out 5.86 eV above the valence-band top and 0.50 eV below the conduction-band bottom.", "Counting from the valence-band top, the study from r²SCAN's energies, in the same gap, has (+1/0) at 4.20 eV; (0/−1) at 5.33 eV; (−1/−2) at 5.61 eV; (−2/−3) at 5.69 eV. Not all of that study's levels are settled.", "At a charge of +1, its 4 nearest La (at first 2.63 Å away) move about 0.15 Å outwards, its 4 nearest F (at first 2.88 Å away) move about 0.2 Å inwards, and its 2 nearest O (at first 2.91 Å away) move about 0.15 Å inwards. At a charge of 0, with one unpaired electron and 77% of the atoms' spin on four La, its 4 nearest La (at first 2.63 Å away) move by under 0.05 Å on average, its 4 nearest F (at first 2.88 Å away) move by under 0.05 Å on average, and its 2 nearest O (at first 2.91 Å away) move by under 0.05 Å on average. At a charge of −1, its 4 nearest La (at first 2.63 Å away) move about 0.05 Å inwards, its 4 nearest F (at first 2.88 Å away) move about 0.1 Å outwards, and its 2 nearest O (at first 2.91 Å away) move by under 0.05 Å on average. At a charge of −2, with one unpaired electron and 46% of the atoms' spin on two La, its 4 nearest La (at first 2.63 Å away) move about 0.1 Å inwards, its 4 nearest F (at first 2.88 Å away) move about 0.15 Å outwards, and its 2 nearest O (at first 2.91 Å away) move about 0.05 Å outwards. At a charge of −3, with two unpaired electrons, its 4 nearest La (at first 2.63 Å away) move about 0.15 Å inwards, its 4 nearest F (at first 2.88 Å away) move about 0.2 Å outwards, and its 2 nearest O (at first 2.91 Å away) move about 0.1 Å outwards.", "Much of the conduction-band bottom lies on La, whose 4f levels r²SCAN misplaces, so the defect's levels are less sure than usual. At a charge of −2 or −3 the defect has more electrons than its kind usually holds. The extra electrons may be trapped on the host's atoms beside it, and no run shows whether they would be lower if trapped far away.", "HSE06 often makes so wide a gap too narrow, by a few tenths of an eV or, in the widest, by over 2 eV, so levels may lie further from one edge or both than is given, and one just inside the true gap may be missed."]}, "run_times": {"this_property": ["Our DFT code, r²SCAN single point (6 atoms, 96 k-points): 8 s on 4 vCPUs (Intel Xeon).", "Our DFT code, HSE06 single point with band energies (6 atoms, 64 k-points, bands at 4 k-points): 23 s on 16 vCPUs (AMD EPYC).", "Our DFT code, r²SCAN single point with band energies (6 atoms, 245 k-points, bands at 4 k-points): 9 s on 4 vCPUs (Intel Xeon).", "Our DFT code, r²SCAN DFPT Γ-point phonons, permittivity and Born charges with their ground state (6 atoms, 96 k-points, further k-points of its own for the field's response): 34 s on 4 vCPUs (Intel Xeon).", "pydefect, finite-size charge corrections, 17 runs: 2 to 3 s each on 4 vCPUs, summing to 39 s.", "Its runs, timed or not, include those on the perfect crystal, and the semilocal search for the defect's structures."]}}